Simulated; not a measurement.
{"formula": "CuInTe2", "space_group": "I-42d", "property": "an insulator's onset of absorption, refractive index and limiting solar efficiency", "method": {"name": "an absorption spectrum, starting from the crystal as relaxed in r²SCAN+rVV10", "program": "dft", "settings": {"gap": "own", "wavelength": 589, "thickness": 500}, "run_in": "r²SCAN+rVV10", "by_quantity": ["optical gap: r²SCAN+rVV10 with independent particles and r²SCAN+rVV10's gap, where absorption reaches 1 per μm", "birefringence: r²SCAN+rVV10 with independent particles and r²SCAN+rVV10's gap, at long wavelengths; in size", "electronic permittivity: r²SCAN+rVV10 with independent particles and r²SCAN+rVV10's gap; a mean over directions", "refractive index: r²SCAN+rVV10 with independent particles and r²SCAN+rVV10's gap, at long wavelengths; a mean over directions"], "in_general": "Direct transitions are summed as independent particles, usually on r²SCAN's bands, and all are moved by one shift, to the chosen method's least direct gap. Excitons, local fields, phonons and spin–orbit coupling are left out. Abbe numbers are typically a quarter too high, and absorption near the edge is often only half the measured. The DFT code gives the shifted dielectric function and the gap's transitions, from few k-points, since it interpolates by k·p theory. Our own scripts work out the absorption, indices, Kane energy and a film's limiting efficiency under NREL's ASTM G173 spectrum."}, "structure": {"cell": {"a": 6.199, "c": 12.415}, "sites": [["Cu", "4a", 0, 0, 0], ["In", "4b", 0, 0, 0.5], ["Te", "8d", 0.2156, 0.25, 0.125]], "relaxed_in": "r²SCAN+rVV10", "starting_structure": "a measured one from the Crystallography Open Database"}, "values": {"photon_energy_at_which_absorption_reaches_1_per_μm_in_eV": 0.58, "height_of_the_onset_of_absorption_above_the_band_gap_in_eV": 0.12, "Kane_energy_of_the_transition_across_the_least_direct_gap_in_eV": 8.74, "spread_of_the_onset_of_absorption_between_polarisations_in_eV": 0.05, "absorption_coefficient_at_589_nm_in_per_μm": 29.09, "limiting_solar_efficiency_of_a_film_500_nm_thick_in_%": 11.8, "refractive_index_at_589_nm": 3.02, "refractive_index_at_589_nm_if_that_lies_below_the_direct_gap": null, "long-wave_refractive_index_by_independent_particles": 3.49, "electronic_permittivity_by_independent_particles": 12.21, "birefringence_at_589_nm": 0.082, "birefringence_at_589_nm_if_that_lies_below_the_direct_gap": null, "long-wave_birefringence_by_independent_particles": 0.105, "Abbe_number": null}, "notes_on_the_results": {"notes": ["Optical spectrum by independent particles, in the DFT code with r²SCAN+rVV10, without excitons, local fields, phonons or spin–orbit coupling. The least direct gap is the same as in r²SCAN+rVV10, 0.46 eV. That is also its band gap.", "The transition across r²SCAN+rVV10's least direct gap, at Γ, is allowed: its Kane energy 2|p|²/m is 8.74 eV, as a mean over polarisations (9.1 across c and 7.9 along c). That is summed over the 3 transitions within about 0.03 eV of the lowest.", "Averaged over polarisations, absorption reaches 1 per μm (10⁴ cm⁻¹) at 0.58 eV, which is 0.12 eV above the band gap of 0.46 eV, and 10 per μm at 1.53 eV. At 589 nm (2.10 eV) it is 29 per μm.", "The polarisations' onsets lie close together: their spread, from where one reaches 1 per μm to where all do, is 0.05 eV.", "Up to 7 eV, the mean ε₂ has peaks of 12 at 1.8 eV, 10 at 3.6 eV and 14 at 4.5 eV.", "With the ions held, the mean permittivity is 12.21 in the static limit, for a long-wave index of 3.49 and a birefringence of 0.105. At 589 nm the mean refractive index is 3.02 (3.05 across c and 2.97 along c), with a birefringence of 0.082. That photon's energy lies above the direct gap, so the index there is the real part of a complex one, and can change fast with the wavelength. The mean index doesn't rise from 656 nm to 486, where it is 3.51 and 3.08, so it has no Abbe number.", "Sunlight (AM1.5G) offers 66.8 mA/cm² above the band gap of 0.46 eV, of which a film 500 nm thick on a mirror, with no reflection at its front, absorbs 62.4. With only the radiative loss of a perfect absorber with that gap, the film's efficiency would be 11.8%."]}, "run_times": {"this_calculation": ["r²SCAN+rVV10 single point with independent-particle optics, 2 runs (8 atoms, 147 k-points): 51 s (1 k-point for the optics, 11 empty bands) and 3.7 min (43 empty bands) on 4 vCPUs (Intel Xeon)."]}}